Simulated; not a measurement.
{"formula": "TmCd", "space_group": "Pm-3m", "property": "relaxed structure and ground state", "method": {"name": "r²SCAN", "program": "VASP 6.6.1", "in_general": "The crystal is relaxed with density functional theory in VASP, a plane-wave PAW code, using r²SCAN, a meta-GGA functional, with spin. DFT starts from a learned potential's guess (PET-MAD or PET-OMat) where that lies near the starting structure, and from the starting structure too where the guess goes far. A few collinear magnetic orders are tried wherever a moment survives, and the relaxation keeps the starting symmetry unless such an order lowers it. All this is at 0 K, for perfectly ordered crystals, without zero-point energy, spin–orbit coupling, a Hubbard U or long-range dispersion forces. VASP gives the energies, forces and stresses, and our own optimiser moves the atoms and the cell, with the stress corrected for the finite cutoff.", "caveats": ["Holding 4f in the core leaves false steps in formation energy. Beyond La's own error against measurement, our sesquioxides in plain r²SCAN are bound too weakly by 0.4 eV for each Pr, 0.2 for Nd and 0.1 for Sm, Gd or Lu, and too strongly by 0.1 for Tb to Er and 0.25 for Tm.", "The steps are smaller in halides and alloys. The energy above competing phases mostly cancels these steps. A frozen 4f shell overstates the lanthanides' contraction. In our r²SCAN tests against measured cells, insulators' volumes were typically 2% too large with Pr or Nd and 1 to 2% too small with Dy to Tm, against 0.5% too large with Y, La or Lu.", "Our PAW files hold the 4f electrons of Tm in the core, as those of a trivalent ion, so its 4f moments and levels are left out unless a method treats that shell by name."]}, "notes": ["Tm is calculated as trivalent, with its 4f electrons held in the core, so their moment and levels are left out.", "Holding 4f in the core leaves false steps in formation energy. Beyond La's own error against measurement, our sesquioxides in plain r²SCAN are bound too weakly by 0.4 eV for each Pr, 0.2 for Nd and 0.1 for Sm, Gd or Lu, and too strongly by 0.1 for Tb to Er and 0.25 for Tm. The steps are smaller in halides and alloys. The energy above competing phases mostly cancels these steps. A frozen 4f shell overstates the lanthanides' contraction. In our r²SCAN tests against measured cells, insulators' volumes were typically 2% too large with Pr or Nd and 1 to 2% too small with Dy to Tm, against 0.5% too large with Y, La or Lu."], "values": {"volume_Å3_per_atom": 24.7, "density_g_per_cm3": 9.46, "band_gap_eV": 0.0, "magnetic_order_without_4f_moments": "none"}, "structure": {"cell": {"a": 3.669}, "sites": [["Tm", "1a", 0, 0, 0], ["Cd", "1b", 0.5, 0.5, 0.5]], "relaxed_in": "r²SCAN", "starting_structure": "a measured one from the Crystallography Open Database", "before_relaxation": {"space_group": "Pm-3m", "cell": {"a": 3.645}, "sites": [["Tm", "1a", 0, 0, 0], ["Cd", "1b", 0.5, 0.5, 0.5]]}}, "measured": ["Measured at an unlisted temperature: a = 3.645 Å (Dopovidi Akademii Nauk Ukrains'koi RSR, page 1025, 1966; COD 1524774). The relaxed volume is 2.0% larger."], "notes_on_the_results": {"notes": ["Relaxed TmCd: space group Pm-3m, 2 atoms in the primitive cell, 24.70 Å³ per atom, 9.46 g/cm³", "Neighbours: Tm has 8 Cd at 3.18 Å and 6 Tm at 3.67 Å. Cd has 8 Tm at 3.18 Å and 6 Cd at 3.67 Å.", "Formation energy: −0.375 eV per atom, from hcp Tm (space group P6_3/mmc) and hcp Cd (space group P6_3/mmc).", "Magnetism: no moments. No lower state came from starting with parallel spins. Tm's 4f moment is left out, since its 4f electrons are held in the core.", "Band gap (r²SCAN): none, so it is a metal. The density of states at the Fermi level, averaged over about 0.1 eV, is 0.68 per eV per atom."]}, "run_times": {"this_calculation": ["The learned potential PET-OMat, first guess at the structure, which DFT may not use (2 atoms): 10 s on 4 vCPUs (Intel Xeon).", "VASP, r²SCAN single point, 3 runs (2 atoms, light settings): from 14 s (864 k-points) to 37 s (864 k-points, spin-polarised) on 4 vCPUs, summing to 83 s.", "The learned potential PET-OMat, finite-difference Hessian to precondition DFT's relaxation, 2 runs (2 atoms): 10 s each on 4 vCPUs (Intel Xeon).", "VASP, r²SCAN relaxation, 2 runs (2 atoms, 3 steps): 91 s (11×11×11 k-mesh) and 2.2 min (2,000 k-points) on 4 vCPUs (AMD EPYC).", "VASP, r²SCAN single point with band energies (2 atoms, 864 k-points, bands at 91 k-points): 48 s on 4 vCPUs (AMD EPYC).", "Together these used 26 vCPU-minutes."]}}